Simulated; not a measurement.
{"material": "amorphous Sb₁₇Ge₁₃Te₅₉Se₁₁", "nominal_atomic_percent": {"Ge": 13.0, "Sb": 17.0, "Se": 11.0, "Te": 59.0}, "how_its_cells_were_made": "A learned potential (a NEP) cooled 6 melts of about 100 atoms (starting temperature 1200 K) at 0.7 K/ps, under 0.3 GPa, and another, PET-MAD, annealed them. VASP, in r²SCAN+rVV10 without spin, then relaxed each glass's atoms and volume at 0 K. The melts were cooled under a load, which was chosen to bring six trial glasses near their measured densities. So fast a quench leaves more disorder than a real glass has, and the composition may really crystallise or unmix.", "cell": "Number 4 of 6. One cell's values scatter about the glass's.", "atoms_in_the_cell": {"Ge": 13, "Sb": 18, "Se": 11, "Te": 60}, "structure": {"method": "A learned potential's quench, last relaxed in r²SCAN+rVV10 by our DFT code.", "cubic_cell_side_angstrom": 15.167, "positions_angstrom": {"Ge": [[0.91, 0.69, 4.05], [14.34, 12.96, 10.2], [6.42, 1.24, 14.28], [12.18, 7.83, 0.33], [2.97, 8.3, 4.49], [4.79, 5.18, 0.04], [6.19, 14.72, 2.95], [2.84, 1.21, 14.35], [12.2, 11.61, 2.16], [6.62, 7.05, 2.9], [9.28, 12.7, 3.93], [0.02, 9.72, 3.11], [12.66, 0.68, 14.26]], "Sb": [[10.23, 5.97, 3.04], [9.3, 6.77, 7.52], [3.86, 9.18, 7.97], [8.05, 3.07, 8.58], [12.65, 8.4, 5.41], [7.36, 13.17, 12.45], [1.76, 4.03, 7.07], [2.96, 13.25, 11.24], [9.64, 1.39, 1.21], [10.46, 1.13, 11.23], [11.53, 4.85, 10.19], [3.59, 9.48, 1.04], [2.07, 14.77, 7.53], [0.71, 4.46, 13.85], [5.51, 9.51, 12.55], [9.44, 9.45, 13.07], [2.78, 12.25, 4.25], [3.72, 5.08, 11.65]], "Se": [[2.39, 2.63, 12.45], [0.78, 13.73, 5.45], [2.4, 6.41, 13.62], [8.76, 5.32, 9.84], [6.91, 12.68, 3.94], [9.84, 11.5, 1.95], [1.35, 3.9, 1.13], [1.31, 11.62, 2.18], [7.26, 14.69, 0.79], [7.66, 8.3, 11.62], [5.89, 4.85, 12.92]], "Te": [[2.88, 1.95, 5.54], [13.44, 6.61, 13.64], [12.15, 5.87, 7.26], [8.39, 3.22, 14.58], [6.86, 1.66, 4.38], [11.04, 2.33, 8.67], [4.77, 5.23, 3.49], [1.17, 12.13, 8.76], [12.96, 6.63, 2.53], [4.42, 13.29, 6.97], [10.27, 14.74, 14.28], [13.03, 11.21, 4.59], [13.93, 1.37, 5.61], [4.9, 9.85, 3.54], [3.84, 7.98, 10.5], [4.14, 6.79, 6.3], [9.85, 12.14, 11.43], [12.73, 13.79, 8.31], [3.93, 14.04, 13.9], [13.4, 10.91, 11.53], [12.77, 9.78, 7.99], [13.3, 10.2, 0.27], [11.56, 7.75, 11.51], [14.39, 13.9, 14.66], [5.6, 11.71, 10.67], [7.65, 11.54, 7.72], [6.99, 4.47, 1.73], [3.62, 14.41, 2.55], [13.82, 3.61, 3.97], [10.11, 14.04, 9.22], [14.17, 7.33, 8.93], [13.5, 1.98, 12.11], [5.85, 7.88, 0.32], [1.15, 9.7, 5.67], [8.01, 4.7, 5.73], [8.56, 0.36, 6.09], [7.2, 11.16, 14.44], [0.6, 1.47, 0.54], [11.21, 3.63, 12.75], [6.15, 14.92, 8.65], [9.87, 8.28, 4.69], [1.97, 7.44, 2.22], [10.61, 14.93, 4.23], [5.08, 3.89, 8.84], [9.57, 7.74, 0.22], [12.38, 2.47, 0.95], [4.56, 2.31, 0.79], [9.92, 11.43, 6.16], [13.21, 13.99, 2.12], [14.8, 4.82, 10.37], [14.73, 2.76, 8.28], [10.71, 4.02, 5.08], [2.08, 11.19, 12.97], [0.6, 9.47, 11.34], [4.19, 1.38, 9.74], [0.28, 5.54, 5.17], [10.34, 9.15, 9.22], [0.29, 14.76, 11.74], [6.47, 9.11, 6.85], [7.64, 1.51, 11.04]]}}, "density": {"method": "The volume that VASP's r²SCAN+rVV10 gave after the learned potential's quench.", "known_error": "It was about 4% under the measured density in 32 chalcogenide glasses and films.", "g_per_cm3": 5.55}, "thermal_conductivity": {"method": "Calculated by the harmonic theory of Allen and Feldman, in r²SCAN+rVV10 without spin, by our plane-wave PAW DFT code. That relaxed the cell's atoms again at its volume, to 0.003 eV/Å, and found its force constants by perturbation theory, at 300 eV and Γ. They were interpolated to 4×4×4 wavevectors, with the long-ranged forces of the Born charges. A mode's diffusivity sums its couplings to the others by the heat flux, and we gave that sum's delta function a Gaussian's standard deviation of 0.28 meV, which is four spacings of the lower half of the modes. The modes have Bose–Einstein statistics, and the structure is frozen at every temperature. Anharmonicity, the long free paths of sound waves, any electrons' heat and a film's interfaces are left out.", "known_error": "It usually reads low, and it failed its check on changes. For about 35 chalcogenide glasses and films at room temperature, it gave a median of about 0.75 of the measured value, and 0.6 to 1.15 for eight in ten. Most bulk selenides read about 0.7, as did Ge₂Sb₂Te₅, the best-measured film, while one laboratory's films and two Te-rich glasses mostly read high. It followed the changes among bulk Ge–Ga–Se glasses, but among like tellurides it did worse than assuming none. Other temperatures are unchecked, and many such glasses soften or crystallise below 600 K.", "at_300_k_w_per_m_k": 0.142, "along_x_y_and_z_at_300_k_w_per_m_k": [0.14, 0.154, 0.132], "by_temperature_w_per_m_k": {"100 K": 0.133, "150 K": 0.138, "200 K": 0.14, "250 K": 0.141, "300 K": 0.142, "400 K": 0.142, "500 K": 0.143, "600 K": 0.143}}, "dielectric_response": {"method": "Perturbation theory in r²SCAN+rVV10 by our DFT code, on one shifted k-point, with the ions' part from the harmonic modes at Γ. One soft mode can dominate that part in a cell.", "known_error": "These weren't checked against measurements, and defect levels in a quenched cell's gap can inflate them. In 99 chalcogenide cells the electronic constant was a median 6% above that of a method in VASP, and the static one 9%. In this cell, the program warned that the k-points may be too few for this response.", "electronic_dielectric_constant": 20.3, "static_dielectric_constant": 44.8, "mean_born_charges_e": {"Ge": 2.5, "Sb": 3.53, "Se": -2.34, "Te": -1.17}}, "run_times": ["r²SCAN+rVV10 relaxation, perturbation theory with a field and Allen–Feldman sums in our DFT code (102 atoms): 3,389 s on 16 vCPUs (AMD EPYC)."]}